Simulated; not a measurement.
{"material": "amorphous SiO₂/largely crystalline HfO₂ with an oxide layer of 75% Lu and 25% Ho", "family": "dipole layers between amorphous silica and largely crystalline hafnia", "design": {"dopant": "Ho", "codopant": "Lu", "share": 75}, "added_cations_1e14_per_cm2": {"Ho": 1.81, "Lu": 5.44}, "method": "Learned potentials made this structure. NEP89 quenched the two films, and PET-MAD relaxed them, and then, with every mass set to 25 u, melted the middle of the stack at 5000 K, held it at 3200 K for 4.5 ps, cooled it to 1400 K in 9 ps and then to 100 K, and relaxed it. r²SCAN in our DFT code at 500 eV (PAW, Γ point, dipole correction) then relaxed it for up to 12 steps, towards 0.12 eV/Å. Atoms tagged 0 stayed where the potentials put them, and those tagged 2 moved as one body. The undoped stacks' and crystalline oxides' values were calculated beforehand in our DFT code, with the same PAW files. A threshold shift is the vacuum step of a blank, which is the same stack with a layer of HfO₂, less this stack's. The learned potential is poor for open 4f shells, so it melted Y in place of Ho, and only the DFT relaxation tells the two apart. There Ho is trivalent, with its 4f electrons held in the core, so their levels are left out of the gap.", "check_against_measurements": "This method missed its check: for six elements, differences between mean shifts were 0.32 V off, where 0.25 was allowed and predicting no change gives 0.44. That supports a large change's direction, and not its size. The other quantities are unchecked. No measured shift was compared for Ho. No measured shift was compared for Lu.", "limits": "There is no silicon channel, gate metal or fixed charge, and the layer was put at the interface by hand. The potentials have no explicit long-range electrostatics. PET-MAD's energies favour large dipoles more than r²SCAN's do, so it probably exaggerates differences between layers. The slab's free faces can set its gap. The melt's height is fixed by an assumed volume for each oxide, which the added thickness mostly repeats.", "note": "This is one small glass. Its step scatters from glass to glass by 0.6 to 1.2 V, depending on the layer, so only the mean of many is a prediction. A state's shares are as our DFT code divides it among the atoms, and another division would give other shares.", "caution": "Some of these results are doubtful; see the notes after them.", "zero_of_the_shifts": "The blank only adds HfO₂ to HfO₂, which should shift nothing, yet its vacuum step lies 0.26 ± 0.05 V from that of the stack with no layer, for an unknown cause. So the zero of these shifts is unsure by about that much, and those from the blank were mostly more negative than the measured ones. This layer's mean shift is negative from the blank and positive from the stack with no layer, so the calculation doesn't show which way it moves a threshold.", "threshold_shift_of_all_cells_V": {"mean": -0.136, "standard_error": 0.077, "cells": 128, "mean_from_the_stack_with_no_layer": 0.129}, "r2SCAN": {"vacuum_step_hafnia_less_silica_eV": -1.252, "slab_gap_eV": 4.148, "highest_filled_state_shares": {"Si": 0.01, "O": 0.93, "Hf": 0.02, "Ho": 0.0, "Lu": 0.03}, "lowest_empty_state_shares": {"Si": 0.0, "O": 0.39, "Hf": 0.6, "Ho": 0.01, "Lu": 0.0}, "threshold_shift_V": -0.256, "largest_force_left_eV_per_angstrom": 0.103, "dopants": {"Ho": {"effective_coordination_number": 5.65, "oxygen_bond_angstrom": 2.284, "share_of_its_oxygens_on_Si": 0.5, "share_of_its_oxygens_on_Hf": 0.58}, "Lu": {"effective_coordination_number": 5.43, "oxygen_bond_angstrom": 2.221, "share_of_its_oxygens_on_Si": 0.5, "share_of_its_oxygens_on_Hf": 0.61}}, "Si_O_Si_bridges": 39, "oxygens_on_one_Si": 18, "O_O_bonds": 0}, "structure_from_the_learned_potentials": {"cell_angstrom": [10.5, 10.5, 29.0], "elements": "Si O O O O O O Si O Si O O Si O Si Si O O O O O O O Si O Si Si Si O Si O O Si O Si O O O Si Si O O O O O O Si Si O O O O O O Si Si O O O O O Si Si O O O O Si O Si O Si O Hf Hf O Hf Hf Hf O O Hf Hf O O Hf Hf O Hf O O O O O O O Hf O Hf Hf O O O Hf O O O O O O Hf O O Hf O O O Hf O O O Hf O O O Hf O Hf O O O O O O O Hf Hf O Hf Hf O O O O Ho O O O O Lu O O O O Ho Lu Lu O Lu Lu O Lu O O", "tags": "00010101010100010110011010101001110000010110100111100011001011001011111012222121222122121121212221111221221122111111122222211221112121211221211111111111111111111111", "positions_angstrom": [[4.192, 7.309, 6.192], [10.113, 2.678, 6.868], [5.676, 0.878, 5.07], [2.491, 4.8, 10.982], [7.445, 2.252, 6.576], [4.074, 6.291, 12.438], [2.158, 2.069, 6.347], [5.662, 9.763, 11.136], [2.629, 6.923, 5.965], [1.381, 4.445, 12.107], [1.363, 6.406, 8.293], [2.382, 7.301, 10.533], [7.486, 5.762, 8.527], [6.693, 7.176, 8.414], [5.198, 10.013, 5.89], [8.177, 0.308, 9.701], [8.448, 8.192, 6.326], [8.002, 5.306, 10.028], [9.954, 7.474, 13.916], [10.499, 6.681, 5.925], [5.989, 3.708, 5.203], [3.114, 2.464, 10.777], [0.726, 8.983, 9.465], [3.377, 1.341, 7.143], [1.13, 9.864, 11.959], [1.363, 6.176, 6.665], [0.581, 3.084, 19.086], [5.959, 2.256, 5.953], [6.16, 2.98, 15.485], [1.162, 3.162, 7.029], [6.44, 9.789, 6.911], [7.902, 6.413, 14.945], [1.03, 7.364, 9.615], [9.312, 10.451, 10.806], [8.837, 1.728, 7.173], [5.156, 6.067, 5.833], [8.263, 9.516, 8.729], [6.666, 4.734, 7.573], [5.213, 7.354, 9.031], [9.294, 5.61, 11.019], [4.788, 8.552, 5.286], [0.888, 9.367, 16.13], [4.65, 6.077, 9.87], [4.737, 2.256, 7.053], [6.721, 0.328, 10.428], [1.644, 3.34, 8.584], [6.424, 5.077, 5.979], [7.33, 1.966, 14.967], [6.384, 0.609, 14.527], [7.92, 1.296, 16.401], [10.424, 4.472, 11.355], [8.926, 6.031, 7.843], [8.643, 1.626, 8.781], [3.774, 10.405, 6.559], [3.104, 6.384, 13.765], [9.185, 6.056, 14.036], [4.245, 7.67, 7.79], [7.83, 5.786, 5.478], [5.248, 8.645, 10.018], [1.404, 4.589, 6.342], [8.639, 5.838, 12.491], [0.39, 10.168, 10.557], [8.938, 6.659, 6.333], [8.978, 0.225, 6.561], [1.304, 2.986, 12.889], [2.813, 1.052, 8.64], [10.197, 6.824, 10.401], [2.146, 2.151, 9.581], [0.968, 1.186, 10.257], [3.431, 6.115, 10.95], [6.297, 9.037, 12.443], [8.029, 9.513, 7.119], [4.651, 1.251, 19.39], [9.535, 1.516, 23.503], [4.287, 9.35, 22.402], [0.788, 7.91, 23.926], [6.036, 1.514, 23.503], [0.187, 2.998, 14.647], [9.535, 6.766, 23.502], [4.118, 9.499, 20.351], [2.537, 8.233, 22.109], [7.785, 9.352, 22.405], [2.536, 6.762, 23.499], [8.122, 6.4, 19.125], [0.783, 5.47, 23.868], [0.786, 4.099, 22.4], [10.042, 5.802, 19.38], [7.781, 5.472, 23.875], [2.728, 0.519, 19.822], [0.808, 9.833, 20.177], [7.787, 2.664, 23.929], [9.775, 9.715, 18.128], [6.036, 2.985, 22.114], [9.877, 2.053, 19.335], [7.787, 7.914, 23.93], [4.285, 7.911, 23.928], [7.784, 4.102, 22.403], [4.047, 9.881, 16.038], [2.363, 0.677, 16.199], [5.97, 10.047, 19.771], [7.822, 9.385, 20.312], [2.536, 2.982, 22.108], [4.284, 2.661, 23.928], [4.633, 7.96, 16.798], [7.781, 0.223, 23.878], [9.524, 0.263, 21.918], [8.047, 8.951, 16.217], [5.595, 8.095, 15.072], [0.788, 2.661, 23.927], [2.531, 0.258, 21.917], [2.974, 5.659, 19.75], [2.378, 10.174, 18.07], [4.54, 6.768, 19.685], [6.027, 2.754, 19.789], [3.566, 5.718, 15.179], [2.522, 0.356, 14.197], [0.402, 1.443, 15.954], [0.786, 9.349, 22.401], [9.535, 8.237, 22.114], [6.031, 0.262, 21.918], [0.783, 0.22, 23.87], [4.286, 4.1, 22.401], [2.532, 5.508, 21.916], [0.09, 4.277, 18.022], [5.849, 3.946, 18.219], [6.036, 6.763, 23.502], [6.03, 5.511, 21.916], [6.209, 5.666, 19.395], [1.765, 3.628, 15.633], [10.256, 6.853, 17.534], [4.286, 0.22, 23.873], [1.214, 6.906, 19.605], [6.037, 8.236, 22.114], [4.411, 4.152, 20.326], [9.524, 5.512, 21.917], [9.433, 10.437, 16.184], [9.356, 0.205, 19.789], [9.536, 2.987, 22.114], [2.536, 1.513, 23.5], [1.087, 8.544, 18.084], [4.286, 5.469, 23.872], [1.929, 2.218, 19.057], [5.713, 9.3, 17.966], [2.973, 4.867, 17.94], [5.665, 0.754, 16.738], [2.821, 7.974, 13.961], [8.656, 2.51, 14.23], [7.207, 1.157, 19.287], [0.785, 4.246, 20.282], [8.038, 7.055, 16.967], [2.642, 7.507, 17.241], [3.824, 1.964, 16.628], [1.71, 5.599, 13.25], [9.452, 10.072, 14.242], [7.725, 8.645, 14.067], [1.488, 5.485, 16.518], [0.861, 9.023, 13.942], [5.98, 6.515, 17.472], [4.467, 3.996, 16.427], [4.534, 9.549, 13.916], [10.075, 4.93, 14.8], [2.512, 1.07, 12.176], [7.455, 4.097, 20.294], [4.327, 10.439, 11.819]]}, "structure_after_r2SCAN": {"cell_angstrom": [10.5, 10.5, 29.0], "elements": "Si O O O O O O Si O Si O O Si O Si Si O O O O O O O Si O Si Si Si O Si O O Si O Si O O O Si Si O O O O O O Si Si O O O O O O Si Si O O O O O Si Si O O O O Si O Si O Si O Hf Hf O Hf Hf Hf O O Hf Hf O O Hf Hf O Hf O O O O O O O Hf O Hf Hf O O O Hf O O O O O O Hf O O Hf O O O Hf O O O Hf O O O Hf O Hf O O O O O O O Hf Hf O Hf Hf O O O O Ho O O O O Lu O O O O Ho Lu Lu O Lu Lu O Lu O O", "tags": "00010101010100010110011010101001110000010110100111100011001011001011111012222121222122121121212221111221221122111111122222211221112121211221211111111111111111111111", "positions_angstrom": [[4.192, 7.309, 6.192], [10.113, 2.678, 6.868], [5.676, 0.878, 5.07], [2.474, 4.821, 10.957], [7.445, 2.252, 6.576], [4.05, 6.32, 12.417], [2.158, 2.069, 6.347], [5.643, 9.784, 11.11], [2.629, 6.923, 5.965], [1.366, 4.472, 12.082], [1.363, 6.406, 8.293], [2.377, 7.327, 10.51], [7.486, 5.762, 8.527], [6.693, 7.176, 8.414], [5.198, 10.013, 5.89], [8.165, 0.313, 9.696], [8.448, 8.192, 6.326], [7.998, 5.3, 10.02], [9.948, 7.535, 13.841], [10.499, 6.681, 5.925], [5.989, 3.708, 5.203], [3.096, 2.492, 10.77], [0.703, 8.992, 9.427], [3.377, 1.341, 7.143], [1.124, 9.866, 11.916], [1.363, 6.176, 6.665], [0.525, 3.153, 19.023], [5.959, 2.256, 5.953], [6.087, 2.989, 15.45], [1.162, 3.162, 7.029], [6.44, 9.789, 6.911], [7.89, 6.545, 14.902], [1.02, 7.375, 9.601], [9.304, 10.456, 10.796], [8.837, 1.728, 7.173], [5.156, 6.067, 5.833], [8.263, 9.516, 8.729], [6.666, 4.734, 7.573], [5.213, 7.354, 9.031], [9.286, 5.616, 11.004], [4.788, 8.552, 5.286], [0.838, 9.428, 16.096], [4.645, 6.079, 9.862], [4.737, 2.256, 7.053], [6.704, 0.349, 10.405], [1.644, 3.34, 8.584], [6.424, 5.077, 5.979], [7.297, 2.016, 14.95], [6.384, 0.624, 14.515], [7.874, 1.364, 16.394], [10.413, 4.474, 11.327], [8.926, 6.031, 7.843], [8.643, 1.626, 8.781], [3.774, 10.405, 6.559], [3.067, 6.428, 13.727], [9.167, 6.135, 14.004], [4.245, 7.67, 7.79], [7.83, 5.786, 5.478], [5.238, 8.661, 9.996], [1.404, 4.589, 6.342], [8.635, 5.851, 12.472], [0.377, 10.173, 10.523], [8.938, 6.659, 6.333], [8.978, 0.225, 6.561], [1.288, 3.023, 12.88], [2.813, 1.052, 8.64], [10.188, 6.834, 10.386], [2.143, 2.156, 9.571], [0.952, 1.194, 10.225], [3.415, 6.133, 10.927], [6.274, 9.074, 12.422], [8.029, 9.513, 7.119], [4.604, 1.312, 19.342], [9.482, 1.594, 23.451], [4.234, 9.427, 22.35], [0.736, 7.988, 23.874], [5.983, 1.592, 23.452], [0.16, 3.079, 14.638], [9.482, 6.843, 23.45], [4.066, 9.575, 20.302], [2.484, 8.311, 22.058], [7.732, 9.43, 22.353], [2.484, 6.84, 23.447], [8.065, 6.479, 19.099], [0.73, 5.548, 23.817], [0.733, 4.177, 22.348], [9.98, 5.864, 19.334], [7.728, 5.55, 23.823], [2.678, 0.587, 19.776], [0.758, 9.903, 20.139], [7.734, 2.742, 23.877], [9.738, 9.808, 18.089], [5.984, 3.063, 22.062], [9.81, 2.142, 19.292], [7.735, 7.992, 23.878], [4.233, 7.989, 23.876], [7.732, 4.18, 22.351], [4.006, 9.928, 16.001], [2.326, 0.714, 16.178], [5.921, 10.114, 19.714], [7.773, 9.457, 20.266], [2.484, 3.06, 22.056], [4.231, 2.739, 23.876], [4.586, 8.012, 16.745], [7.728, 0.301, 23.826], [9.471, 0.341, 21.866], [8.012, 9.046, 16.183], [5.578, 8.157, 15.042], [0.736, 2.739, 23.875], [2.479, 0.336, 21.865], [2.926, 5.737, 19.705], [2.331, 10.224, 18.041], [4.493, 6.837, 19.637], [5.978, 2.816, 19.732], [3.538, 5.792, 15.147], [2.479, 0.395, 14.172], [0.381, 1.521, 15.936], [0.734, 9.427, 22.349], [9.482, 8.315, 22.062], [5.979, 0.34, 21.866], [0.73, 0.298, 23.818], [4.233, 4.178, 22.349], [2.48, 5.586, 21.864], [0.045, 4.345, 17.958], [5.789, 3.997, 18.16], [5.984, 6.84, 23.45], [5.977, 5.589, 21.864], [6.151, 5.723, 19.331], [1.757, 3.711, 15.594], [10.198, 6.925, 17.493], [4.234, 0.298, 23.821], [1.149, 6.962, 19.573], [5.984, 8.313, 22.062], [4.364, 4.24, 20.272], [9.471, 5.59, 21.865], [9.401, 10.526, 16.148], [9.292, 0.291, 19.74], [9.483, 3.064, 22.062], [2.484, 1.591, 23.449], [1.033, 8.611, 18.055], [4.233, 5.547, 23.82], [1.869, 2.281, 18.985], [5.671, 9.362, 17.91], [2.92, 4.939, 17.906], [5.626, 0.793, 16.683], [2.781, 8.016, 13.924], [8.63, 2.575, 14.232], [7.172, 1.222, 19.255], [0.721, 4.303, 20.226], [7.992, 7.157, 16.942], [2.588, 7.576, 17.208], [3.795, 1.984, 16.605], [1.682, 5.633, 13.22], [9.418, 10.141, 14.209], [7.697, 8.738, 14.053], [1.441, 5.57, 16.487], [0.827, 9.094, 13.923], [5.933, 6.58, 17.425], [4.383, 4.024, 16.392], [4.501, 9.582, 13.877], [10.039, 5.012, 14.794], [2.473, 1.089, 12.154], [7.4, 4.163, 20.237], [4.302, 10.468, 11.775]]}, "notes_on_the_results": {"known_limit": "Where our DFT code holds a lanthanide's 4f shell in the core, it uses pslibrary's PAW files with an added f projector. That projector was set by agreement with VASP, so a repeat in VASP isn't wholly independent. "}, "run_times": ["melt and quench of 2 cells with the learned potential PET-MAD, 64 runs (164 atoms): 2,231 to 6,120 s each on 4 vCPUs (AMD EPYC, Intel Xeon).", "r²SCAN relaxation in our DFT code, 128 runs (164 atoms): 119 to 1,340 s each on 16 vCPUs (AMD EPYC, Intel Xeon).", "HSE06 single point in our DFT code, 4 runs (164 atoms): 562 to 1,025 s each on 16 vCPUs (AMD EPYC, Intel Xeon)."]}